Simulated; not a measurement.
{"formula": "Ba6AgAu2", "space_group": "Pnnm", "property": "electric field gradients and quadrupole couplings", "method": {"name": "r²SCAN", "program": "dft", "known_error": "These runs use's own PAW data, which differ from the ground state's."}, "notes": ["The gradients are for atoms at rest. Vzz is the tensor's principal value of largest size. A coupling is the size of eQVzz/h, for the isotope's tabulated quadrupole moment Q (Stone, IAEA, INDC(NDS)-0833, 2021). A site's number counts its element's sites in the structure's order.", "Spin–orbit coupling is left out, which can move the gradients at and beside Au. In our tests it moved some heavy elements' by next to nothing, and Bi's in Bi₂Se₃ by over half."], "caution": "Some of these results are doubtful; see the notes after them.", "values": {"sites": {"Ba1": {"Vzz_1e21_V_per_m2": -0.98, "asymmetry": 0.96, "isotope": "137Ba", "quadrupole_coupling_size_MHz": 5.57, "highest_NQR_line_MHz": 3.18}, "Ba2": {"Vzz_1e21_V_per_m2": -6.52, "asymmetry": 0.91, "isotope": "137Ba", "quadrupole_coupling_size_MHz": 37.2, "highest_NQR_line_MHz": 21.0}, "Ag": {"Vzz_1e21_V_per_m2": 1.81, "asymmetry": 0.83}, "Au": {"Vzz_1e21_V_per_m2": -2.1, "asymmetry": 0.56, "Vzz_axis": "along c", "isotope": "197Au", "quadrupole_coupling_size_MHz": 27.8, "highest_NQR_line_MHz": 14.6}}}, "structure": {"cell": {"a": 7.699, "b": 8.257, "c": 14.154}, "sites": [["Ba", "4g", 0.2287, 0.3423, 0], ["Ba", "8h", 0.2474, 0.826, 0.1676], ["Ag", "2a", 0, 0, 0], ["Au", "4f", 0, 0.5, 0.1737]], "relaxed_in": "r²SCAN", "starting_structure": "a calculated one from the Alexandria database"}, "ground_state": {"method": "r²SCAN", "program": "dft", "energy_above_hull_meV_per_atom": 19, "magnetic_order": "none", "kind_of_order_is_decided_in_this_method": false}, "notes_on_the_results": {"notes": ["At Au, a coarser mesh of k-points changes the gradient by 10%.", "By Löwdin's projections in the DFT code, Au's d orbitals hold 9.70 electrons, and dxy + dx²−y² − (dxz + dyz)/2 − dz² is 0.00, with z along the axis of Vzz. These counts move charge from anions to cations, so they compare only between sites with like neighbours, and to about 0.03 electron. A positive imbalance makes Vzz more positive, but uneven p orbitals, which aren't counted, often outweigh it.", "The gradient at Au is less sure than the known error says. Those of linear gold(I) were 11 to 38% too small, and those of square-planar gold(III) up to 1.9 mm/s off, most of all where the measured one is near zero.", "At Ba1, Ba2 and Ag, a coarser mesh of k-points may change the gradient by up to a quarter, or by 0.04 × 10²¹ V/m² where it is small.", "Where the asymmetry is near 1, Vzz's sign and axis say little."]}, "run_times": {"this_property": ["r²SCAN single point with electric field gradients (18 atoms, 216 k-points): 5.9 min on 4 vCPUs (Intel Xeon).", "r²SCAN single point with electric field gradients on a coarser k-mesh as a check (18 atoms, 108 k-points): 77 s on 4 vCPUs (Intel Xeon).", "r²SCAN single point (18 atoms, 108 k-points): 54 s on 16 vCPUs (Intel Xeon).", "Together these used 43 vCPU-minutes."]}}